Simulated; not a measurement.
{"title": "an adsorbed AlF₂ taking F from the terrace, and leaving as AlF₃, on RuAl(110) with 1 F on the cell's terrace", "sort": "a metal adatom's uptake of a ligand, and its desorption", "process": "chemical etching, by neutral molecules or atoms in a vacuum, with no ions, light or solvent", "equation": "*AlF₂ + *F → AlF₃(g)", "notation": "A star marks an atom or group that is bound to the metal, and (g) one molecule in the gas. The adatom is written with every ligand that touches it, whether or not that also touches the terrace.", "surface": "RuAl(110), with one Al adatom as *AlF₂, and 1 further F on the terrace in each cell (1.0 per nm²). A learned potential relaxed 240 arrangements, and DFT 3 of the lowest that have just those ligands on the adatom, a further F near it and a whole terrace. The lowest that kept those ligands and the terrace in DFT is used, and another form may be lower.", "series": [{"series": "A metal's adatom takes a ligand from the terrace and desorbs (the element that it takes: F; the atoms of that element that it already has: 2; its other ligands, which are O atoms: 0; the atoms of that element on the cell's terrace: 1)", "what_changes": "the metal and its face", "here": "Al on RuAl(110)"}, {"series": "A metal's adatom takes a ligand from the terrace and desorbs (the metal and its face: Al on RuAl(110); the atoms of that element that it already has: 2; its other ligands, which are O atoms: 0; the atoms of that element on the cell's terrace: 1)", "what_changes": "the element that it takes", "here": "F"}, {"series": "A metal's adatom takes a ligand from the terrace and desorbs (the metal and its face: Al on RuAl(110); the element that it takes: F; its other ligands, which are O atoms: 0; the atoms of that element on the cell's terrace: 1)", "what_changes": "the atoms of that element that it already has", "here": 2}, {"series": "A metal's adatom takes a ligand from the terrace and desorbs (the metal and its face: Al on RuAl(110); the element that it takes: F; the atoms of that element that it already has: 2; its other ligands, which are O atoms: 0)", "what_changes": "the atoms of that element on the cell's terrace", "here": 1}], "method": {"slab": "The slab was cut from the bulk crystal, with 4 atomic layers. The lowest 2 are held at the bulk's places. For this record DFT relaxed all but the 32 held atoms of the slab's 68 (Al₃₃Ru₃₂F₃), in a periodic cell of 11.91 by 10.31 Å at 125° (1.00 nm²) that is 22.5 Å high.", "dft": "Plane-wave PAW DFT, with a cutoff of 570 eV (around which the plane waves fade out), a 3×3 mesh of k-points centred on Γ, Gaussian smearing of 0.2 eV and a dipole correction. Each gas is one molecule in a box, at the same cutoff. Structures were converged on r²SCAN+rVV10's own forces, to 0.03 eV/Å unless a doubt says otherwise, by our optimiser, in which a learned potential only chooses the next point. Each energy is then a single point with a search for lower electronic states, magnetic ones included. The values in rev-vdW-DF2 and RPBE are such single points on r²SCAN+rVV10's structures, and not those methods' own minima or saddles. RPBE has no dispersion term, so can put a state that dispersion binds, as it does a large adsorbed molecule, far too high.", "search": "Paths were searched with the potential PET-MAD (PET-MAD-S 1.6, learned from r²SCAN without spin), with D3(BJ) added. From 2 choices of reacting atoms it relaxed 95 poses with the bonds half made, tried to climb from 2 of them to saddles, and drove the bonds from 10 other starts, and found 12 paths, repeats included. The choices were of these sorts: with F pulled along the terrace; with F pulled off the terrace. 3 of the lowest paths were then tried in DFT. Each saddle has a negative curvature in DFT, and was followed down on both sides. A lower path, or another reaction altogether, may exist. Beside those counts, a second search from 22 new starts, with another learned potential, offered DFT one further path. DFT's choice at that stage came from it. Lastly, a learned potential tried 268 hops, turns and uptakes, in search of a lower route, with any minima that the terrace's symmetry or an exchange of like atoms relates taken as one. DFT sized 1 route, by a few steps of relaxation at new minima, and across the proposed modes of new saddles. The record gives the best that DFT then followed, with each saddle converged and followed down on both sides. Not every saddle's vibrations were calculated, and at those without, only a few directions were tested for a second negative curvature.", "zero_point_terms": "They are harmonic, from the vibrations of 8 atoms at and around the reacting bonds, with all the others held.", "warnings": "The optimiser's points go through the program's interface for dynamics, which can warn of a trajectory's energy whenever the search jumps to an unrelated structure. A real change of electronic state at a given structure shows against its single point, and is then listed as a doubt."}, "known_errors": ["This sort of step hasn't been checked against measurements. In a related check of 14 measured bonds of H, O, Cl and I atoms to metals, r²SCAN+rVV10 overbound by a mean 12% (28% in the four with a halogen), where RPBE erred by 5%.", "In 25 such steps whose site and path were searched again, from other seeds and harder, the barrier moved by a mean 0.09 eV (16%). It fell by 0.1 to 0.2 eV in four, and rose by 0.1 to 0.5 eV in six. ", "Energies are electronic ones, extrapolated to no smearing, with no zero-point, thermal or entropy terms and no spin–orbit coupling. They hold for this slab and coverage, and the slab's size wasn't varied for this case.", "The adatom stands for one that a step edge, an ion or earlier etching has supplied, and the cost of making it isn't included. Real metals often etch through a thicker reacted layer, or as dimers and trimers, which weren't calculated."], "doubts": ["Some of these results are doubtful; see the notes after them."], "reacting_bonds": {"mechanism_searched": "The adatom binds one more F, which may also stay bound to the terrace. The path ends at the adsorbed AlF₃, if that has a minimum, and the desorption is then given only as an energy.", "bonds_to_form": ["Al65–F68"], "bonds_free_to_break_or_stay": ["Ru56–F68", "Al62–F68"]}, "outcome": "Three saddles were found on the path. The step's largest rise is from the path's end to the products apart. The barrier's saddle is that of the approach across the terrace, with the new bond's atoms still 4.4 Å apart. The new bond forms over another saddle than the barrier's, which r²SCAN+rVV10 puts at +0.15 eV from the surface before the step. At the path's end the new ligand is on 1 terrace atom.", "values": [{"quantity": "barrier", "definition": "The energy of saddle 1 less that of the surface before the step. It's the path's largest rise from a minimum to a later saddle.", "eV": {"r²SCAN+rVV10": 0.22, "rev-vdW-DF2": 0.09, "RPBE": 0.04}, "agreement": "The slab's 2 methods with dispersion span 0.13 eV, or 59% of r²SCAN+rVV10's value.", "zero_point_term_to_add_eV": {"r²SCAN+rVV10": -0.02}}, {"quantity": "reverse barrier", "definition": "The energy of saddle 1 less that of the path's end. It's the largest such rise on the way back from the path's end, from a minimum that has the new bond, and before any clearly lower one that lacks it.", "eV": {"r²SCAN+rVV10": 0.6, "rev-vdW-DF2": 0.54, "RPBE": 0.6}, "agreement": "The slab's 2 methods with dispersion span 0.06 eV, or 10% of r²SCAN+rVV10's value.", "zero_point_term_to_add_eV": {"r²SCAN+rVV10": -0.03}}, {"quantity": "largest rise", "definition": "Each method's own largest rise from one state to a later one, between the reactants and the products, among the states that it calculated. In r²SCAN+rVV10 it's from the path's end to the products apart.", "eV": {"r²SCAN+rVV10": 1.85, "rev-vdW-DF2": 1.63, "RPBE": 0.89}, "agreement": "The slab's 2 methods with dispersion span 0.22 eV, or 12% of r²SCAN+rVV10's value.", "zero_point_term_to_add_eV": {"r²SCAN+rVV10": -0.02}}, {"quantity": "reaction energy", "definition": "The energy of the products apart less that of the surface before the step. It's negative where the step releases energy. The surface after was relaxed from an earlier path's end, and may not be in its lowest form.", "eV": {"r²SCAN+rVV10": 1.48, "rev-vdW-DF2": 1.17, "RPBE": 0.33}, "agreement": "The slab's 2 methods with dispersion agree on the sign, and span 0.31 eV, or 21% of r²SCAN+rVV10's value. RPBE, without dispersion, has the same sign as r²SCAN+rVV10.", "zero_point_term_to_add_eV": {"r²SCAN+rVV10": -0.01}}, {"quantity": "reaction energy before anything leaves", "definition": "The energy of the path's end less that of the surface before the step. The path's end may not be the adsorbed product's lowest form.", "eV": {"r²SCAN+rVV10": -0.37, "rev-vdW-DF2": -0.45, "RPBE": -0.56}, "agreement": "The slab's 2 methods with dispersion agree on the sign, and span 0.08 eV, or 22% of r²SCAN+rVV10's value. RPBE, without dispersion, has the same sign as r²SCAN+rVV10.", "zero_point_term_to_add_eV": {"r²SCAN+rVV10": 0.01}}, {"quantity": "desorption energy of what leaves", "definition": "The energy of the products apart less that of the path's end. It includes the surface's relaxation afterwards, and no barrier to it was searched for. The path's end may not be the adsorbed product's lowest form.", "eV": {"r²SCAN+rVV10": 1.85, "rev-vdW-DF2": 1.63, "RPBE": 0.89}, "agreement": "The slab's 2 methods with dispersion agree on the sign, and span 0.22 eV, or 12% of r²SCAN+rVV10's value. RPBE, without dispersion, has the same sign as r²SCAN+rVV10.", "zero_point_term_to_add_eV": {"r²SCAN+rVV10": -0.02}}, {"quantity": "reaction energy to the lowest adsorbed product found", "definition": "The energy of the lowest adsorbed product of a separate search, to which no path is given, less that of the surface before the step. In it the adatom is on 3 terrace atoms, and has F at 1.65 Å (clear of the terrace), F at 1.72 Å (on 1 terrace atom) and F at 1.80 Å (on 1 terrace atom).", "eV": {"r²SCAN+rVV10": -0.43, "rev-vdW-DF2": -0.45, "RPBE": -0.57}, "agreement": "The slab's 2 methods with dispersion agree on the sign, and span 0.02 eV, or 5% of r²SCAN+rVV10's value. RPBE, without dispersion, has the same sign as r²SCAN+rVV10."}, {"quantity": "desorption energy from the lowest adsorbed product found", "definition": "The energy of the products apart less that of this adsorbed product. No barrier to it was searched for.", "eV": {"r²SCAN+rVV10": 1.91, "rev-vdW-DF2": 1.62, "RPBE": 0.9}, "agreement": "The slab's 2 methods with dispersion agree on the sign, and span 0.29 eV, or 15% of r²SCAN+rVV10's value. RPBE, without dispersion, has the same sign as r²SCAN+rVV10."}], "rate_constants": {"about": "log₁₀ of rates in s⁻¹ over one saddle at one site, by harmonic transition-state theory. Each takes its method's energies, and r²SCAN+rVV10's quantum vibrations of the atoms that the zero-point terms cover, with those under 50 cm⁻¹ raised to that. The spread is that of the methods with dispersion. It isn't the whole error, since tunnelling, other paths, anharmonic motion and the other atoms' entropy are left out. None is given where a barrier is too low for the theory, or from a molecule that the method binds by under 3kT. They haven't been checked against measurements, and aren't rates of growth or etching.", "tables": [{"of": "From the surface before the step over saddle 1. The products lie above this saddle, so the whole step can be far slower.", "rates": [{"celsius": 25, "log10_per_second": {"r²SCAN+rVV10": 9.4, "rev-vdW-DF2": 11.7, "RPBE": null}, "spread_in_decades": 2.3}, {"celsius": 250, "log10_per_second": {"r²SCAN+rVV10": 11.0, "rev-vdW-DF2": null, "RPBE": null}}, {"celsius": 600, "log10_per_second": {"r²SCAN+rVV10": 11.9, "rev-vdW-DF2": null, "RPBE": null}}]}, {"of": "Backwards from the path's end over saddle 1.", "rates": [{"celsius": 25, "log10_per_second": {"r²SCAN+rVV10": 3.3, "rev-vdW-DF2": 4.2, "RPBE": 3.3}, "spread_in_decades": 0.9}, {"celsius": 250, "log10_per_second": {"r²SCAN+rVV10": 7.6, "rev-vdW-DF2": 8.1, "RPBE": 7.5}, "spread_in_decades": 0.5}, {"celsius": 600, "log10_per_second": {"r²SCAN+rVV10": 9.8, "rev-vdW-DF2": 10.2, "RPBE": 9.8}, "spread_in_decades": 0.4}]}]}, "notes": ["In rev-vdW-DF2 the atoms' moments differ much from r²SCAN+rVV10's in the surface before the step, the surface after the step, saddle 1, saddle 2, saddle 3 and the path's end.", "In RPBE the atoms' moments differ much from r²SCAN+rVV10's in the surface before the step, the surface after the step, saddle 1, saddle 2, saddle 3 and the path's end."], "states": {"about": "All of these are r²SCAN+rVV10's, unless a key names another method. An atom's number is its place in the cell, and a bonded neighbour is any atom within about 1.3 times the sum of the covalent radii, which at a saddle can be a mere contact. Energies count from the surface before the step, with any arriving gas far away. An imaginary wavenumber is from DFT's curvature along a direction that the optimiser's model gave, so its size is a lower limit. Atoms' moments are Hirshfeld's. Where a molecule has no bound empty level, its LUMO is a state of its box. A d band's centre is taken from 10 eV below the Fermi level to 5 eV above. The dipole is the whole cell's, and is positive where its positive end is on top.", "in_order": [{"state": "the surface before the step", "is": "a minimum", "energy_eV": 0.0, "lengths_Å": {"Al65–F68": 3.24, "Ru56–F68": 3.7, "Al62–F68": 1.77}, "bonded_neighbours_Å": {"Ru56": "Al59 2.53, Al62 2.53, Al48 2.54, Al61 2.55, Al46 2.60, Al64 2.63, Ru50 2.85, Ru40 2.88, Ru33 2.98, Ru54 3.12", "Al62": "F68 1.77, Ru54 2.49, Ru56 2.53, Ru33 2.56, Ru39 2.58, Ru55 2.75, Ru49 2.78, Al46 2.85, Al60 2.98, Al64 3.00", "Al65": "F66 1.64, F67 1.79, Ru51 2.47, Ru49 2.57, Al64 2.70, Al57 2.93", "F68": "Al62 1.77, Ru49 2.36"}, "bader_charges_e": {"Ru56": -1.87, "Al62": 2.09, "Al65": 2.24, "F68": -0.85}, "moments_muB": {"cell": 0.82, "Ru56": -0.26, "Al62": 0.01, "Al65": 0.0, "F68": 0.0}, "work_function_eV": 5.55, "d_band_centres_from_the_fermi_level_eV": {"Ru56": -1.24}, "cell's_moment_by_method_muB": {"r²SCAN+rVV10": 0.8, "rev-vdW-DF2": 0.0, "RPBE": 0.0}, "dipole_e_Å": -0.4}, {"state": "the path's start", "is": "a minimum", "energy_eV": 0.0, "lengths_Å": {"Al65–F68": 3.24, "Ru56–F68": 3.7, "Al62–F68": 1.77}}, {"state": "saddle 1", "is": "a saddle", "energy_eV": 0.22, "lengths_Å": {"Al65–F68": 4.42, "Ru56–F68": 3.86, "Al62–F68": 1.8}, "angles_deg": {"Ru56–F68–Al65": 70, "Al62–F68–Al65": 67}, "imaginary_wavenumber_per_cm": 86, "bonded_neighbours_Å": {"Ru56": "Al59 2.55, Al62 2.56, Al48 2.56, Al46 2.57, Al61 2.58, Al64 2.60, Ru40 2.93, Ru50 2.94, Ru33 2.94, Ru54 3.01", "Al62": "F68 1.80, Ru56 2.56, Ru39 2.59, Ru54 2.60, Ru33 2.60, Ru49 2.63, Ru55 2.65, Al60 2.96, Al46 2.97, Al64 2.99, Al47 3.14", "Al65": "F66 1.64, F67 1.79, Ru51 2.51, Ru49 2.53, Al64 2.68, Al57 2.93", "F68": "Al62 1.80, Al60 2.41, Ru55 2.40"}, "bader_charges_e": {"Ru56": -1.88, "Al62": 2.02, "Al65": 2.25, "F68": -0.89}, "moments_muB": {"cell": 0.57, "Ru56": -0.29, "Al62": 0.01, "Al65": 0.0, "F68": 0.0}, "work_function_eV": 5.59, "dipole_e_Å": -0.42, "other_bonds_since_the_reactants": "Al60–F68 formed, and Ru49–F68 parted"}, {"state": "intermediate 1", "is": "a minimum", "energy_eV": 0.17, "lengths_Å": {"Al65–F68": 4.89, "Ru56–F68": 3.84, "Al62–F68": 1.95}, "other_bonds_since_the_reactants": "Al60–F68 formed, and Ru49–F68 parted"}, {"state": "saddle 2", "is": "a saddle", "energy_eV": 0.2, "lengths_Å": {"Al65–F68": 4.7, "Ru56–F68": 3.5, "Al62–F68": 1.81}, "angles_deg": {"Ru56–F68–Al65": 69, "Al62–F68–Al65": 55}, "imaginary_wavenumber_per_cm": 88, "bonded_neighbours_Å": {"Ru56": "Al46 2.54, Al48 2.56, Al61 2.56, Al59 2.56, Al64 2.59, Al62 2.63, Ru33 2.88, Ru54 2.94, Ru40 2.94, Ru50 2.99", "Al62": "F68 1.81, Ru49 2.55, Ru39 2.60, Ru55 2.60, Ru33 2.62, Ru56 2.63, Ru54 2.65, Al60 2.95, Al64 3.00, Al47 3.05, Al46 3.11", "Al65": "F66 1.64, F67 1.79, Ru49 2.50, Ru51 2.55, Al64 2.68, Al57 2.99", "F68": "Al62 1.81, Al60 2.35, Ru54 2.36"}, "bader_charges_e": {"Ru56": -1.84, "Al62": 2.01, "Al65": 2.24, "F68": -0.89}, "moments_muB": {"cell": 0.08, "Ru56": -0.35, "Al62": 0.0, "Al65": 0.0, "F68": 0.0}, "work_function_eV": 5.6, "dipole_e_Å": -0.42, "other_bonds_since_the_reactants": "Ru54–F68 and Al60–F68 formed, and Ru49–F68 parted"}, {"state": "intermediate 2", "is": "a minimum", "energy_eV": 0.04, "lengths_Å": {"Al65–F68": 4.01, "Ru56–F68": 2.37, "Al62–F68": 1.77}, "other_bonds_since_the_reactants": "Ru49–F68 parted"}, {"state": "saddle 3", "is": "a saddle", "energy_eV": 0.15, "lengths_Å": {"Al65–F68": 2.69, "Ru56–F68": 2.42, "Al62–F68": 1.78}, "angles_deg": {"Ru56–F68–Al65": 111, "Al62–F68–Al65": 82}, "imaginary_wavenumber_per_cm": 98, "bonded_neighbours_Å": {"Ru56": "Al61 2.52, Al46 2.54, Al59 2.55, Al48 2.60, Al64 2.65, Al62 2.74, Ru54 2.86, Ru40 2.93, Ru33 2.95, Ru50 3.08", "Al62": "F68 1.78, Ru49 2.51, Ru55 2.52, Ru33 2.59, Ru39 2.62, Ru56 2.74, Ru54 2.76, Al47 2.94, Al60 2.98, Al64 3.00, Al65 3.01", "Al65": "F66 1.64, F67 1.77, Ru49 2.37, Al64 2.77, Al62 3.01", "F68": "Al62 1.78"}, "bader_charges_e": {"Ru56": -1.53, "Al62": 2.09, "Al65": 2.28, "F68": -0.88}, "moments_muB": {"cell": -0.94, "Ru56": -0.36, "Al62": 0.0, "Al65": -0.01, "F68": -0.01}, "work_function_eV": 5.5, "dipole_e_Å": -0.37, "other_bonds_since_the_reactants": "Ru49–F68, Ru51–Al65 and Al57–Al65 parted"}, {"state": "the path's end", "is": "a minimum", "energy_eV": -0.37, "lengths_Å": {"Al65–F68": 1.8, "Ru56–F68": 3.37, "Al62–F68": 1.91}, "bonded_neighbours_Å": {"Ru56": "Al48 2.55, Al46 2.55, Al59 2.56, Al61 2.56, Al62 2.64, Al64 2.64, Ru33 2.88, Ru40 2.91, Ru50 3.01, Ru54 3.02", "Al62": "F68 1.91, Ru54 2.56, Ru55 2.59, Ru56 2.64, Ru49 2.64, Ru39 2.68, Ru33 2.70, Al65 2.83, Al60 2.91, Al46 3.11, Al64 3.16", "Al65": "F66 1.64, F68 1.80, F67 1.80, Ru49 2.45, Al62 2.83, Al64 2.83", "F68": "Al65 1.80, Al62 1.91"}, "bader_charges_e": {"Ru56": -1.76, "Al62": 1.98, "Al65": 2.45, "F68": -0.95}, "moments_muB": {"cell": -0.75, "Ru56": -0.4, "Al62": 0.01, "Al65": 0.01, "F68": 0.0}, "work_function_eV": 5.52, "dipole_e_Å": -0.38, "other_bonds_since_the_reactants": "Al62–Al65 formed, and Ru49–F68, Ru51–Al65 and Al57–Al65 parted"}, {"state": "the surface after the step", "is": "a minimum", "bonded_neighbours_Å": {"Ru56": "Al46 2.58, Al48 2.58, Al62 2.58, Al64 2.58, Al59 2.58, Al61 2.58, Ru40 2.97, Ru33 2.97, Ru50 2.98, Ru54 2.98", "Al62": "Ru33 2.56, Ru39 2.57, Ru56 2.58, Ru54 2.58, Ru49 2.58, Ru55 2.58, Al46 2.97, Al47 2.97, Al64 2.97, Al60 2.98"}, "bader_charges_e": {"Ru56": -1.83, "Al62": 1.72}, "moments_muB": {"cell": 0.0, "Ru56": -0.3, "Al62": 0.01}, "work_function_eV": 4.83, "cell's_moment_by_method_muB": {"r²SCAN+rVV10": 0.0, "rev-vdW-DF2": 0.0, "RPBE": 0.0}, "dipole_e_Å": 0.0}, {"state": "the leaving gas", "is": "a molecule of AlF₃", "lengths_Å": {"Al65–F68": 1.63}, "bonded_neighbours_Å": {"Al65": "F68 1.63, F67 1.63, F66 1.63", "F68": "Al65 1.63"}, "bader_charges_e": {"Al65": 2.6, "F68": -0.87}, "homo_lumo_gap_eV": {"r²SCAN+rVV10": 8.18}}]}, "structures": {"about": "Positions in Å of the reacting groups and the atoms that hold them, with the vacuum along +z. The minima and saddles are r²SCAN+rVV10's. The slab is periodic in its plane, so two bonded atoms may be printed a cell apart.", "the path's start": "Ru49 2.86 4.30 12.32; Ru51 6.03 4.22 12.27; Ru54 -0.07 -0.07 12.28; Ru55 0.08 4.25 12.28; Ru56 3.05 -0.10 12.26; Al57 4.43 6.25 12.27; Al60 -1.48 2.14 12.28; Al62 1.48 1.88 12.33; Al64 4.47 2.11 12.39; Al65 4.55 4.08 14.24; F66 4.53 4.70 15.77; F67 4.32 2.31 14.32; F68 1.56 2.94 13.74", "saddle 1": "Ru49 2.90 4.22 12.26; Ru51 6.02 4.23 12.28; Ru54 -0.01 -0.11 12.24; Ru55 0.07 4.26 12.26; Ru56 2.99 -0.04 12.26; Al57 4.44 6.26 12.29; Al60 -1.49 2.10 12.28; Al62 1.48 2.01 12.37; Al64 4.46 2.09 12.45; Al65 4.46 4.08 14.25; F66 4.42 4.77 15.74; F67 4.44 2.30 14.40; F68 0.40 2.40 13.75", "saddle 2": "Ru49 2.92 4.24 12.25; Ru51 6.01 4.23 12.29; Ru54 0.01 -0.06 12.27; Ru55 0.03 4.32 12.23; Ru56 2.96 0.00 12.24; Al57 4.47 6.30 12.28; Al60 -1.48 2.16 12.29; Al62 1.47 2.16 12.40; Al64 4.47 2.09 12.46; Al65 4.39 4.07 14.26; F66 4.40 4.75 15.76; F67 4.47 2.29 14.40; F68 0.33 1.76 13.75", "saddle 3": "Ru49 3.03 4.28 12.23; Ru51 5.94 4.22 12.28; Ru54 0.04 -0.04 12.27; Ru55 -0.07 4.27 12.29; Ru56 2.90 -0.06 12.28; Al57 4.48 6.35 12.31; Al60 -1.48 2.09 12.29; Al62 1.50 2.29 12.39; Al64 4.49 2.06 12.42; Al65 3.31 3.52 14.46; F66 2.99 3.88 16.03; F67 4.39 2.13 14.38; F68 1.79 1.37 13.88", "the path's end": "Ru49 2.97 4.12 12.12; Ru51 5.96 4.22 12.29; Ru54 -0.04 -0.05 12.27; Ru55 0.00 4.22 12.29; Ru56 2.98 -0.03 12.24; Al57 4.44 6.25 12.30; Al60 -1.50 2.11 12.28; Al62 1.39 2.05 12.52; Al64 4.56 2.06 12.52; Al65 2.97 3.38 14.46; F66 2.97 4.18 15.90; F67 4.30 2.17 14.42; F68 1.65 2.17 14.42"}, "notes_on_the_results": {"doubts": ["In r²SCAN+rVV10 this slab is slightly lower with weak magnetic moments, which may be an artefact of the functional.", "At saddle 1 none of the step's own bonds is clearly forming or breaking: each is either well beyond a bond's length or little changed by the unstable mode, in which F68 moves most. So it's either a very loose saddle or that of another motion on the way, such as a group's turning. Values that rest on it are this path's, and a better path may lie lower."]}, "run_times": ["search for an adatom's site with the learned potential PET-MAD and D3(BJ), 2 runs (68 atoms): 395 to 536 s each on 16 vCPUs (AMD EPYC, Intel Xeon).", "r²SCAN+rVV10 relaxation, with the learned potential PET-MAD choosing the steps, 9 runs (64 to 68 atoms): 82 to 2,823 s each on 16 vCPUs (AMD EPYC, AMD EPYC 9755, Intel Xeon, Intel Xeon 6975P-C).", "r²SCAN+rVV10 single point, with a search for lower electronic states, 17 runs (64 to 68 atoms): 685 to 5,115 s each on 16 vCPUs (AMD EPYC, AMD EPYC 9755, Intel Xeon).", "r²SCAN+rVV10 relaxations of a molecule in the DFT code, from several shapes and spins (4 atoms): 71 s on 8 vCPUs (AMD EPYC).", "search for the step's paths with the learned potential PET-MAD and D3(BJ) (68 atoms): 296 s on 16 vCPUs (AMD EPYC).", "starts for a second search with the learned potential PET-MAD and D3(BJ) (68 atoms): 167 s on 8 vCPUs (AMD EPYC).", "searches for saddles and their ends with a learned potential, and not DFT, 6 runs (68 atoms): 4 to 55 s each on one shared H100.", "single points on a second search's paths with the learned potential PET-MAD and D3(BJ) (68 atoms): 52 s on 4 vCPUs (AMD EPYC).", "r²SCAN+rVV10 search for saddles and their ends in the DFT code, with the learned potential PET-MAD choosing the steps, 2 runs (68 atoms): 2,668 to 12,792 s each on 16 vCPUs (AMD EPYC, AMD EPYC 9755).", "r²SCAN+rVV10 relaxation of a molecule in the DFT code, with the learned potential PET-MAD choosing the steps, 2 runs (4 atoms): 22 to 28 s each on 8 vCPUs (AMD EPYC).", "r²SCAN+rVV10 single point of a molecule in the DFT code, with a search for lower electronic states, 2 runs (4 atoms): 21 to 24 s each on 8 vCPUs (AMD EPYC).", "rev-vdW-DF2 single point of a molecule in the DFT code, with a search for lower electronic states (4 atoms): 34 s on 8 vCPUs (Intel Xeon).", "RPBE single point of a molecule in the DFT code, with a search for lower electronic states (4 atoms): 31 s on 8 vCPUs (Intel Xeon).", "rev-vdW-DF2 single point, with a search for lower electronic states, 2 runs (68 atoms): 198 to 449 s each on 16 vCPUs (AMD EPYC, Intel Xeon).", "RPBE single point, with a search for lower electronic states, 2 runs (68 atoms): 162 to 305 s each on 16 vCPUs (AMD EPYC, Intel Xeon).", "rev-vdW-DF2 single points on 3 structures in the DFT code, with a search for lower electronic states (68 atoms): 656 s on 16 vCPUs (AMD EPYC).", "RPBE single points on 3 structures in the DFT code, with a search for lower electronic states (68 atoms): 4,613 s on 16 vCPUs (Intel Xeon).", "r²SCAN+rVV10 force constants by finite differences in the DFT code, 6 runs (64 to 68 atoms): 3,581 to 7,197 s each on 16 vCPUs (AMD EPYC 9755, Intel Xeon).", "r²SCAN+rVV10 force constants by finite differences in the DFT code (4 atoms): 200 s on 8 vCPUs (Intel Xeon).", "relaxations with a learned potential, and not DFT (68 atoms): 1 s on one shared H100.", "r²SCAN+rVV10 rough relaxation of a proposed saddle across its mode in the DFT code, with the learned potential PET-MAD choosing the steps, 3 runs (68 atoms): 701 to 999 s each on 16 vCPUs (AMD EPYC 9755).", "r²SCAN+rVV10 rough relaxation of a proposed minimum in the DFT code, with the learned potential PET-MAD choosing the steps, 2 runs (68 atoms): 763 to 828 s each on 16 vCPUs (AMD EPYC 9755).", "rev-vdW-DF2 single points on 4 structures in the DFT code, with a search for lower electronic states (68 atoms): 1,324 s on 16 vCPUs (AMD EPYC 9755).", "RPBE single points on 4 structures in the DFT code, with a search for lower electronic states (68 atoms): 1,291 s on 16 vCPUs (AMD EPYC 9755)."]}